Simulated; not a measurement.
{"formula": "LaPtBi", "space_group": "P6_3mc", "property": "electric field gradients and quadrupole couplings", "method": {"name": "r²SCAN+rVV10", "program": "dft", "known_error": "These runs use's own PAW data, which differ from the ground state's."}, "notes": ["Spin–orbit coupling is left out, which can move the gradients at and beside Pt and Bi. In our tests it moved some heavy elements' by next to nothing, and Bi's in Bi₂Se₃ by over half.", "We haven't compared a gradient at Pt with measurement, so the known error doesn't cover it."], "caution": "Some of these results are doubtful; see the notes after them.", "values": {"sites": {"La": {"Vzz_1e21_V_per_m2": 2.3, "asymmetry": 0.0, "isotope": "139La", "quadrupole_coupling_size_MHz": 11.5, "highest_NQR_line_MHz": 2.46}, "Pt": {"Vzz_1e21_V_per_m2": 19.9, "asymmetry": 0.0}, "Bi": {"Vzz_1e21_V_per_m2": -8.51, "asymmetry": 0.0, "Vzz_axis": "along c", "isotope": "209Bi", "quadrupole_coupling_size_MHz": 86.8, "highest_NQR_line_MHz": 14.5}}}, "structure": {"cell": {"a": 4.702, "c": 8.171}, "sites": [["La", "2a", 0, 0, 0], ["Pt", "2b", "1/3", "2/3", 0.1926], ["Bi", "2b", "1/3", "2/3", 0.7636]], "relaxed_in": "r²SCAN+rVV10", "starting_structure": "a calculated one from the Alexandria database"}, "ground_state": {"method": "r²SCAN+rVV10", "program": "dft", "energy_above_hull_meV_per_atom": 68, "magnetic_order": "none"}, "notes_on_the_results": {"notes": ["The gradients are for atoms at rest. Vzz is the tensor's principal value of largest size. A coupling is the size of eQVzz/h, for the isotope's tabulated quadrupole moment Q (Stone, IAEA, INDC(NDS)-0833, 2021, and for Bi arXiv:2503.19488).", "By Löwdin's projections in the DFT code, Bi's p orbital along the axis of Vzz holds 1.24 electrons, and the two across it 1.19 each on average. These counts move charge from anions to cations, so they compare only between sites with like neighbours, and to about 0.03 electron. In our tests an imbalance of under 0.2 electron followed the gradient poorly.", "The gradient at Pt is what is left of large parts that cancel.", "At La and Pt, a coarser mesh of k-points may change the gradient by up to a quarter, or by 0.04 × 10²¹ V/m² where it is small.", "The remaining notes are on the crystal's structure and ground state.", "The crystal lies 68 meV per atom above another structure of this formula, one from the Materials Project in space group F-43m."]}, "run_times": {"this_property": ["r²SCAN+rVV10 single point with electric field gradients (6 atoms, 3,000 k-points): 87 s on 4 vCPUs (Intel Xeon).", "r²SCAN+rVV10 single point with electric field gradients on a coarser k-mesh as a check (6 atoms, 1,568 k-points): 54 s on 4 vCPUs (Intel Xeon).", "r²SCAN+rVV10 single point (6 atoms, 726 k-points): 23 s on 4 vCPUs (Intel Xeon).", "Together these used 11 vCPU-minutes."]}}